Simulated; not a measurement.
{"formula": "Tl2O", "space_group": "R-3m", "property": "relaxed structure and ground state", "method": {"name": "rev-vdW-DF2", "program": "VASP 6.6.1", "in_general": "The crystal is relaxed with density functional theory in VASP, a plane-wave PAW code, using rev-vdW-DF2, a nonlocal van der Waals functional, with spin. DFT starts from a learned potential's guess (PET-MAD or PET-OMat) where that lies near the starting structure, and from the starting structure too where the guess goes far. A few collinear magnetic orders are tried wherever a moment survives, and the relaxation keeps the starting symmetry unless such an order lowers it. All this is at 0 K, for perfectly ordered crystals, without zero-point energy, spin–orbit coupling or a Hubbard U. VASP gives the energies, forces and stresses, and our own optimiser moves the atoms and the cell, with the stress corrected for the finite cutoff.", "caveats": ["Spin–orbit coupling, which is left out, may narrow or close this gap. In our tests on 202 insulators with thallium, pooled over methods from PBE and r²SCAN to hybrids and G₀W₀, it took 0.15 eV off the gap in the median, and up to 1.0."]}, "values": {"volume_Å3_per_atom": 23.51, "density_g_per_cm3": 10.0, "formation_energy_eV_per_atom": -0.64, "band_gap_eV": 0.53, "least_direct_gap_eV": 0.57, "magnetic_order": "none"}, "structure": {"cell": {"a": 3.566, "c": 38.419}, "sites": [["Tl", "6c", 0, 0, 0.1225], ["Tl", "6c", 0, 0, 0.2895], ["O", "6c", 0, 0, 0.4166]], "relaxed_in": "rev-vdW-DF2", "starting_structure": "a measured one from the Crystallography Open Database", "before_relaxation": {"space_group": "R-3m", "cell": {"a": 3.516, "c": 37.84}, "sites": [["Tl", "6c", 0, 0, 0.123], ["Tl", "6c", 0, 0, 0.29], ["O", "6c", 0, 0, 0.417]]}}, "measured": ["Measured at an unlisted temperature: a = 3.516 Å and c = 37.840 Å (Sabrowsky, Zeitschrift für anorganische und allgemeine Chemie 381, 266, 1971; COD 1528007). The relaxed volume is 4.4% larger. In the measured cell, the relaxed fractional coordinates put every atom within 0.02 Å of its measured place."], "notes_on_the_results": {"notes": ["Relaxed Tl₂O: space group R-3m, 6 atoms in the primitive cell, 23.51 Å³ per atom, 10.00 g/cm³", "Neighbours: Tl1 has 3 O at 2.55 Å [TlO₃ trigonal pyramid]. Tl2 has 3 O at 2.56 Å [TlO₃ trigonal pyramid]. O has 6 Tl (3 at 2.55 and 3 at 2.56 Å) [OTl₆ octahedron]. The shortest Tl–Tl distance is 3.57 Å.", "The strongest bonds, judged by their lengths, form layers, and the shortest contact between those is Tl–Tl at 3.95 Å.", "Formation energy: −0.640 eV per atom, from hcp Tl (space group P6_3/mmc) and O₂ molecules.", "Magnetism: no moments survive from a start with parallel spins.", "Band gap (rev-vdW-DF2): 0.53 eV, indirect, from Γ to the zone-boundary point k = (0.5, 0, 0.5). The least direct gap is 0.57 eV, at Γ. Spin–orbit coupling, which is left out, may narrow or close this gap. In our tests on 202 insulators with thallium, pooled over methods from PBE and r²SCAN to hybrids and G₀W₀, it took 0.15 eV off the gap in the median, and up to 1.0. Here k is in the reciprocal axes of the conventional cell."]}, "run_times": {"this_calculation": ["VASP, rev-vdW-DF2 single point (6 atoms, 49 k-points, spin-polarised, light settings): 32 s on 16 vCPUs (AMD EPYC).", "The learned potential PET-OMat, finite-difference Hessian to precondition DFT's relaxation, 2 runs (6 atoms): 8 to 18 s each on 4 vCPUs (AMD EPYC).", "VASP, rev-vdW-DF2 relaxation, 2 runs (6 atoms): 86 s (169 k-points, 3 steps) and 1.7 min (100 k-points, 4 steps) on 16 vCPUs (AMD EPYC).", "VASP, rev-vdW-DF2 single point with band energies (6 atoms, 169 k-points, bands at 138 k-points): 96 s on 16 vCPUs (AMD EPYC).", "Together these used 86 vCPU-minutes."]}}